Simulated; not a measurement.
{"formula": "PbPdF4", "space_group": "I4/mcm", "property": "phonon spectrum", "method": {"name": "harmonic phonons by finite displacements in r²SCAN", "program": "The DFT code for the forces and phonopy 4.13 for the interpolation, with our own scripts for the force constants and sums", "known_error": "In our tests of r²SCAN on insulators without moments, the highest optical frequency at Γ, without any longitudinal shift, was typically 1.3% from the measured one (91 crystals) and the entropy at 298 K 1.2% (62), with nine in ten within about 6 and 4%, but one soft polar mode was 30% too low."}, "notes": ["The force constants are from frozen waves at 4 distinct wavevectors, on a superlattice that is at least 11 Å across.", "The LO–TO splitting is from Born charges and ε∞ found by perturbation theory with r²SCAN.", "The optical frequencies at Γ are without the shift of the longitudinal modes.", "The sums over the modes are given whether or not the crystal survives to each temperature, and leave out anharmonicity and thermal expansion.", "An instability between the calculated wavevectors could be missed, as could a weak one to a uniform strain.", "The Debye temperature is that of a Debye spectrum with the same mean frequency, and can lie far from the usual one, which rests on the sound waves.", "The dispersion's lines are in the reciprocal axes of the conventional cell, and run from Γ up to the wave that doubles the primitive cell. A point with * is interpolated, which is least sure for the lowest branches, and can make a real mode imaginary. At ζ = 0 the longitudinal modes have their shift for that direction.", "Wavevectors q are in the reciprocal axes of the conventional cell.", "The vibrations are calculated without spin–orbit coupling, which can shift them with such heavy atoms.", "The remaining notes are on the crystal's structure and ground state.", "Without spin–orbit coupling, the gap in r²SCAN of a compound of Pb, Bi or Po can be far wider than the real one, as it is in PbTe and Bi₂Te₃.", "With spin–orbit coupling a gap in r²SCAN is usually too narrow, so it needn't be nearer the real one than the gap without."], "structure": {"cell": {"a": 5.897, "c": 10.783}, "sites": [["Pb", "4a", 0, 0, 0.25], ["Pd", "4d", 0, 0.5, 0], ["F", "16l", 0.1686, 0.6686, 0.1301]], "relaxed_in": "r²SCAN", "starting_structure": "a calculated one from the Materials Project"}, "values": {"has_imaginary_modes": false, "highest_frequency_cm-1": 551, "optical_frequencies_at_gamma_cm-1": [48, 79, 79, 86, 86, 94, 94, 97, 103, 103, 104, 123, 173, 187, 187, 195, 208, 212, 222, 222, 225, 233, 233, 241, 306, 398, 398, 456, 467, 470, 470, 494, 495], "highest_longitudinal_frequency_at_gamma_cm-1": 543, "frequencies_at_zone_boundary_cm-1": {"q = (1/2, 1/2, 0)": [37, 45, 50, 55, 66, 71, 82, 96, 101, 101, 103, 113, 114, 118, 120, 148, 193, 194, 197, 212, 217, 218, 229, 233, 235, 245, 246, 288, 392, 445, 461, 464, 470, 481, 482, 513], "q = (1/2, 0, 1/2)": [44, 44, 61, 61, 81, 81, 89, 89, 94, 94, 99, 99, 110, 110, 164, 164, 177, 177, 198, 198, 225, 225, 230, 230, 238, 238, 270, 270, 409, 409, 464, 464, 483, 483, 498, 498], "q = (0, 0, 1)": [44, 44, 54, 67, 67, 90, 90, 96, 96, 98, 109, 113, 113, 125, 128, 128, 166, 187, 200, 220, 220, 221, 223, 227, 231, 260, 260, 273, 401, 401, 466, 466, 479, 483, 485, 551]}, "dispersion_cm-1": {"(ζ, 0, 0)": {"ζ = 0": [0, 0, 0, 48, 79, 86, 86, 93, 94, 97, 103, 103, 104, 123, 125, 173, 187, 187, 195, 208, 212, 222, 223, 225, 233, 241, 284, 306, 398, 398, 456, 467, 469, 494, 495, 511], "ζ = 1/2*": [42, 50, 58, 65, 77, 78, 89, 91, 93, 98, 101, 107, 109, 111, 140, 164, 185, 190, 196, 217, 219, 222, 227, 230, 234, 236, 250, 290, 397, 417, 463, 471, 483, 488, 492, 493], "ζ = 1": [44, 44, 54, 67, 67, 90, 90, 96, 96, 98, 109, 113, 113, 125, 128, 128, 166, 187, 200, 220, 220, 221, 223, 227, 231, 260, 260, 273, 401, 401, 466, 466, 479, 483, 485, 551]}, "(ζ, ζ, 0)": {"ζ = 0": [0, 0, 0, 48, 79, 86, 86, 93, 94, 97, 103, 103, 104, 123, 125, 173, 187, 187, 195, 208, 212, 222, 223, 225, 233, 241, 284, 306, 398, 398, 456, 467, 469, 494, 495, 511], "ζ = 1/4*": [26, 33, 46, 68, 72, 74, 76, 90, 95, 97, 99, 111, 116, 127, 139, 163, 166, 177, 194, 211, 213, 222, 231, 236, 239, 241, 276, 286, 392, 425, 462, 465, 466, 488, 489, 510], "ζ = 1/2": [37, 45, 50, 55, 66, 71, 82, 96, 101, 101, 103, 113, 114, 118, 120, 148, 193, 194, 197, 212, 217, 218, 229, 233, 235, 245, 246, 288, 392, 445, 461, 464, 470, 481, 482, 513]}, "(0, 0, ζ)": {"ζ = 0": [0, 0, 0, 48, 79, 79, 86, 86, 94, 94, 97, 103, 103, 104, 159, 173, 187, 187, 195, 208, 212, 222, 222, 225, 233, 233, 241, 306, 398, 398, 467, 469, 469, 494, 495, 543], "ζ = 1/2*": [30, 30, 54, 63, 79, 79, 82, 82, 93, 93, 103, 106, 106, 143, 146, 161, 161, 168, 202, 203, 221, 222, 222, 230, 237, 247, 247, 294, 399, 399, 468, 468, 470, 490, 493, 547], "ζ = 1": [44, 44, 54, 67, 67, 90, 90, 96, 96, 98, 109, 113, 113, 125, 128, 128, 166, 187, 200, 220, 220, 221, 223, 227, 231, 260, 260, 273, 401, 401, 466, 466, 479, 483, 485, 551]}}, "density_of_states": {"bin_width_cm-1": 40, "percent_of_modes": [2, 14, 22, 5, 9, 18, 5, 2, 0, 2, 4, 7, 9, 1]}, "mean_frequency_cm-1": 218, "mean_frequency_by_element_cm-1": {"Pb": 78, "Pd": 184, "F": 262}, "debye_temperature_of_the_mean_frequency_K": 419, "widest_gap_cm-1": 85, "branch_groups": [{"branches": 28, "range_cm-1": [0, 306], "kinetic_energy_percent": {"F": 61, "Pb": 21, "Pd": 17}}, {"branches": 2, "range_cm-1": [391, 445], "kinetic_energy_percent": {"F": 98}}, {"branches": 6, "range_cm-1": [456, 551], "kinetic_energy_percent": {"F": 82, "Pd": 18}}], "zero_point_energy_meV_per_atom": 40.6, "vibrational_free_energy_meV_per_atom": {"50 K": 40, "100 K": 36, "200 K": 18, "298 K": -10, "600 K": -137, "1000 K": -362}, "vibrational_entropy_J_per_K_mol_atoms": {"50 K": 4.2, "100 K": 11.4, "200 K": 23.0, "298 K": 31.4, "600 K": 47.7, "1000 K": 60.2}, "isochoric_heat_capacity_J_per_K_mol_atoms": {"50 K": 7.2, "100 K": 13.6, "200 K": 19.7, "298 K": 22.1, "600 K": 24.2, "1000 K": 24.7}, "isochoric_specific_heat_at_298_K_J_per_g_K": 0.341, "mean_on_site_force_constant_N_per_m": {"Pb": 91, "Pd": 356, "F": 98}, "rms_displacement_along_one_axis_at_298_K_Å": {"Pb": 0.104, "Pd": 0.097, "F": 0.136}, "rms_displacement_along_one_axis_at_0_K_Å": {"Pb": 0.036, "Pd": 0.039, "F": 0.069}, "rms_displacement_by_axis_at_298_K_Å": {"Pb": {"c": 0.11, "perpendicular to c": 0.101}, "Pd": {"c": 0.091, "perpendicular to c": 0.1}, "F": {"c": 0.132, "perpendicular to c": 0.138}}}, "ground_state": {"method": "r²SCAN", "program": "dft", "energy_above_hull_meV_per_atom": 0, "magnetic_order": "none"}, "notes_on_the_results": {"notes": ["The zone's boundary is listed only where a wave doubles the cell. The softest mode there has 90% of its kinetic energy on Pb, and moves the atoms mostly perpendicular to c. Pb moves furthest."]}, "run_times": {"this_property": ["r²SCAN single point, 9 runs (12 atoms, 128 k-points): 12 to 28 s each on 4 vCPUs (AMD EPYC), summing to 3.6 min.", "r²SCAN single point, 19 runs (24 atoms, 64 k-points): 15 to 30 s each on 16 vCPUs, summing to 6.5 min.", "r²SCAN DFPT permittivity and Born charges with their ground state (12 atoms, 75 k-points, further k-points of its own for the field's response): 22 s on 16 vCPUs (Intel Xeon).", "phonopy, phonon spectrum and thermal properties from given force constants (12 atoms): 4 s on 4 vCPUs (AMD EPYC).", "phonopy, phonon density of states from given force constants (12 atoms): 3 s on 4 vCPUs (AMD EPYC).", "phonopy, phonon dispersion from given force constants (12 atoms): 2 s on 4 vCPUs (AMD EPYC).", "Together these used 2.1 vCPU-hours."]}}